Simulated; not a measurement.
{"molecule": "Rh(C2H4)(CO)", "what": "How carbonyl(ethylene)rhodium ionises, takes up an electron and breaks into ions, in the gas", "formula": "C3H4ORh", "ligands": {"C2H4": "ethylene", "CO": "carbonyl"}, "about": "Each species is calculated as one molecule in vacuum, in its lowest form found. Molecules are chosen to fill series, and some have never been made.", "series": ["The ions of M(C2H4)(CO), in the gas", "The ions of Rh(CO)L (L neutral), in the gas", "The ions of Rh(C2H4)₂₋ₙ(CO)ₙ, in the gas", "Ions by the loss of C2H4 from M(C2H4)(CO), in the gas", "Ions by the loss of L from Rh(CO)L (L neutral), in the gas", "Ions by the loss of CO from M(C2H4)(CO), in the gas", "Ions by the loss of CO from Rh(CO)L (L neutral), in the gas"], "method": {"program": "PySCF 2.15.1, with density fitting. Our own code converges most of its orbitals, by direct minimisation, moves the atoms, and does some of its sums in a faster order.", "structures": "Relaxed in ωB97X-D3(BJ) and def2-TZVP (def2-SVP on C and H past 12 atoms), with core potentials beyond Kr, and with diffuse s and p functions for an anion. Differences of its forces gave the harmonic vibrations. Hirshfeld's charges and spins rest on spherical, spin-restricted Hartree–Fock atoms in their ground configurations, with fractional fillings.", "search": "A neutral's shapes, conformers and spins were searched with the learned potential OrbMol-v2, and then with DFT. Each ion was relaxed in its likely spins, first in def2-SVP, from the neutral's structure, from forms that the potential proposed and, with up to 8 atoms, from stretched and bent ones. It's the lowest form that any start reached, even if its bonds changed. Other isomers weren't searched for, and may lie lower.", "energies": "Differences of single points on those structures, with all electrons and scalar relativity (X2C), in x2c-TZVPPall with diffuse s, p and d functions (on H, x2c-TZVPall with a diffuse s). Each electronic state is the lowest found in ωB97X-D3(BJ), and the other methods start from it. Open shells are unrestricted, and so is a singlet where that was found to lower it. The main method is ωB97M-V, whose VV10 term is added after convergence, and B2GP-PLYP is a double hybrid. Each species has the spin that is lowest in ωB97M-V, unless all three other functionals put another lower. PBE0, and r²SCAN more so, tend to spread a hole or an extra electron too widely, which makes such ions too stable. An anion counts only if it holds its electron, in ωB97M-V and at its own structure, since the energy of one that doesn't depends on the basis.", "CCSD(T)": "On BHandHLYP's determinant of the same state, in x2c-QZVPPall with diffuse s to f functions (on H, x2c-TZVPPall with diffuse s and p). The empty orbitals are cut to the natural ones with fillings over about 10⁻⁴, and MP2 adds the rest. The valence is correlated, with the outer core of groups 1 to 12 and the filled d shell of groups 13 and 14. It isn't extrapolated to a complete basis.", "shared_terms": "Every method's value includes the same spin–orbit shift, from two-component X2C with Boettger's screening, in a split-valence basis, with 30% exact and 70% non-collinear Slater exchange, whose spin part is scaled where a transition metal's spin would otherwise change. In tests that scaling itself lowered a state by up to 0.14 eV (2% of an ionisation energy), and which states had it isn't recorded. The shift can also miss much of a degenerate level's lowering, which matters most in small radicals of heavy metals. Adiabatic values and thresholds are for 0 K, with the same unscaled zero-point energies. Vertical ones have none. An affinity is positive where the anion lies below the neutral.", "neutrals_whose_search_was_refined_in_PBE0-D3(BJ)_in_dft": ["C2H4", "CO"]}, "checks_against_measurements": ["On 24 measured vertical ionisation energies of transition metals' compounds (d⁰ and d¹⁰ halides and oxides, metallocenes and two carbonyls), ωB97M-V is off by a mean of 0.22 eV (2.3%), which passes the limit of 5% that was set beforehand, as do its trends. It had no case like this one, so this counts as unchecked.", "On 23 measured adiabatic ionisation energies of transition metals' compounds (small oxides, carbonyls, Cp compounds and three monofluorides), ωB97M-V is off by a mean of 0.22 eV (2.9%), which passes the limit of 5% that was set beforehand, as do its trends. It had no case like this one, so this counts as unchecked.", "On 36 measured adiabatic electron affinities of transition metals' compounds (mostly oxides and carbonyls, with only two halides), ωB97M-V is off by a mean of 0.20 eV (9.8%), which passes the limit of 12% that was set beforehand, as do its trends. It had no case like this one, so this counts as unchecked.", "On 14 measured vertical detachment energies (two thirds of them of metal halides' closed-shell anions), ωB97M-V is off by a mean of 0.13 eV (2.7%), but that is too few to judge. It gave no value for 1 more. Its mean signed error is -2.0%, and its largest is 0.22 eV. Its differences between related molecules are 17% off, and 5 of the 5 that are clearly not zero have the right sign. The other methods' mean errors are PBE0-D3(BJ) 11.1% on 14, r²SCAN-D4 15.0% on 14, B2GP-PLYP-D3(BJ) 5.4% on 14, CCSD(T) 1.2% on 14.", "On 16 measured thresholds of dissociative ionisation (of halomethanes, three hydrides and three carbonyls), ωB97M-V is off by a mean of 0.25 eV (2.1%), which passes the limit of 3% that was set beforehand, as do its trends. It had no case like this one, so this counts as unchecked.", "Vertical affinities and the other thresholds have no check of their own."], "check_of_the_search": "120 of these molecules, of up to 25 atoms, were drawn at random and calculated again from other starts, with twice the search. Of 63 main-group ones, 59 kept their ionisation energies and adiabatic affinity within 0.05 eV (about 0.5% of an ionisation energy), and in 1 a value changed by over 0.2 eV or only one search found the ion. Of 57 with a transition metal, 54 kept their ionisation energies and adiabatic affinity within 0.05 eV (about 0.5% of an ionisation energy), and in none a value changed by over 0.2 eV or only one search found the ion.", "check_in_a_second_code": "Psi4 1.11 repeated ωB97M-V's single points for 56 small molecules drawn at random, from its own first guess and with no search for the electronic state. Of 99 adiabatic ionisation energies and affinities, 88 agree within 0.02 eV (about 0.2% of an ionisation energy, or 1% of an affinity), and 9 differ by over 0.1 eV. In 8 of those Psi4's total energies are the higher, as they would be if it stopped in a higher state. The median difference is 0.3 meV. ", "doubts": ["Some of these results are doubtful; see the notes after them."], "ionisation": {"vertical_ionisation_energy": {"eV": {"ωB97M-V": 8.03, "PBE0-D3(BJ)": 8.14, "r²SCAN-D4": 8.26, "B2GP-PLYP-D3(BJ)": 8.31, "CCSD(T)": 8.17}, "agreement": "They agree on its sign, and span 0.28 eV (3% of ωB97M-V's).", "of_which_eV": {"spin–orbit": 0.0}}, "adiabatic_ionisation_energy": {"eV": {"ωB97M-V": 7.25, "PBE0-D3(BJ)": 7.3, "r²SCAN-D4": 7.3, "B2GP-PLYP-D3(BJ)": 7.31, "CCSD(T)": 7.2}, "agreement": "They agree on its sign, and span 0.11 eV (2% of ωB97M-V's).", "of_which_eV": {"zero-point": 0.06, "spin–orbit": 0.04}}, "the_ion's_relaxation_from_the_neutral's_structure_in_ωB97M-V_eV": -0.89, "the_orbital_that_is_emptied_in_ωB97M-V": {"percent_on": {"Rh 4d": 98}, "rms_radius_Å": 1.0, "without_that_electron_it_is_a": "triplet"}}, "attachment": {"vertical_electron_affinity": {"eV": {"ωB97M-V": 1.17, "PBE0-D3(BJ)": 1.27, "r²SCAN-D4": 1.46, "B2GP-PLYP-D3(BJ)": 1.82, "CCSD(T)": 1.56}, "agreement": "They agree on its sign, and span 0.65 eV (56% of ωB97M-V's).", "of_which_eV": {"spin–orbit": -0.04}}, "adiabatic_electron_affinity": {"eV": {"ωB97M-V": 1.37, "PBE0-D3(BJ)": 1.51, "r²SCAN-D4": 1.7, "B2GP-PLYP-D3(BJ)": 2.0, "CCSD(T)": 1.79}, "agreement": "They agree on its sign, and span 0.63 eV (46% of ωB97M-V's).", "of_which_eV": {"zero-point": 0.03, "spin–orbit": -0.04}}, "anion's_vertical_detachment_energy": {"eV": {"ωB97M-V": 1.63, "PBE0-D3(BJ)": 1.68, "r²SCAN-D4": 1.83, "B2GP-PLYP-D3(BJ)": 2.19, "CCSD(T)": 1.97}, "agreement": "They agree on its sign, and span 0.56 eV (34% of ωB97M-V's).", "of_which_eV": {"spin–orbit": -0.03}}, "the_ion's_relaxation_from_the_neutral's_structure_in_ωB97M-V_eV": -0.17, "the_extra_electron's_orbital_in_the_relaxed_anion_in_ωB97M-V": {"percent_on": {"Rh 4d": 75, "Rh 5s": 18, "C 2p": 5}, "rms_radius_Å": 1.4, "without_that_electron_it_is_a": "doublet"}}, "breaking": {"a_threshold_is": "The least energy that an electron has to bring, for two parts at rest in their lowest forms. An ion can appear later than that, since no barrier or rate of breaking is calculated, and attachment happens only at the molecule's resonances, which aren't calculated either. A negative threshold means that the step gives out energy. To break a bond into neutrals or an ion pair, an electron usually has to excite the molecule first, which can take several eV more than the energy given. Only the breaks that are listed were calculated, and another, such as one within a ligand or the loss of H2 or HX, may need less.", "breaks": [{"parts": [{"species": "Rh(CO)", "name": "carbonylrhodium", "spins": {"Rh(CO)": "doublet", "Rh(CO)⁺": "triplet", "Rh(CO)⁻": "singlet"}, "in_ωB97M-V_eV": {"adiabatic ionisation energy": 7.68, "adiabatic electron affinity": 0.85}}, {"species": "C2H4", "name": "ethylene", "spins": {"C2H4": "singlet", "C2H4⁺": "doublet"}, "in_ωB97M-V_eV": {"adiabatic ionisation energy": 10.23}, "notes": ["No form of C2H4⁻ was found that holds its electron and lies less than 1 eV above C2H4, in ωB97X-D3(BJ) and without zero-point energy."]}], "thresholds": [{"bond dissociation energy at 0 K": "Rh(C2H4)(CO) → Rh(CO) + C2H4", "eV": {"ωB97M-V": 1.22, "PBE0-D3(BJ)": 1.47, "r²SCAN-D4": 1.62, "B2GP-PLYP-D3(BJ)": 1.39, "CCSD(T)": 1.35}, "agreement": "They agree on its sign, and span 0.40 eV (33% of ωB97M-V's).", "of_which_eV": {"zero-point": -0.06, "spin–orbit": -0.03}}, {"dissociative ionisation": "e⁻ + Rh(C2H4)(CO) → Rh(CO)⁺ + C2H4 + 2 e⁻", "eV": {"ωB97M-V": 8.9, "PBE0-D3(BJ)": 9.26, "r²SCAN-D4": 9.56, "B2GP-PLYP-D3(BJ)": 9.36, "CCSD(T)": 9.21}, "agreement": "They agree on its sign, and span 0.66 eV (7% of ωB97M-V's).", "of_which_eV": {"zero-point": -0.06, "spin–orbit": -0.02}, "dissociation_energy_of_Rh(C2H4)(CO)⁺_into_these_in_ωB97M-V_eV": 1.65}, {"dissociative ionisation": "e⁻ + Rh(C2H4)(CO) → Rh(CO) + C2H4⁺ + 2 e⁻", "eV": {"ωB97M-V": 11.45, "PBE0-D3(BJ)": 11.68, "r²SCAN-D4": 11.79, "B2GP-PLYP-D3(BJ)": 11.67, "CCSD(T)": 11.82}, "agreement": "They agree on its sign, and span 0.37 eV (3% of ωB97M-V's).", "of_which_eV": {"zero-point": -0.13, "spin–orbit": -0.03}, "dissociation_energy_of_Rh(C2H4)(CO)⁺_into_these_in_ωB97M-V_eV": 4.2}, {"dissociative attachment": "e⁻ + Rh(C2H4)(CO) → Rh(CO)⁻ + C2H4", "eV": {"ωB97M-V": 0.36, "PBE0-D3(BJ)": 0.3, "r²SCAN-D4": 0.21, "B2GP-PLYP-D3(BJ)": -0.2, "CCSD(T)": -0.11}, "agreement": "They disagree on its sign, and span 0.56 eV (156% of ωB97M-V's).", "of_which_eV": {"zero-point": -0.06, "spin–orbit": 0.05}, "dissociation_energy_of_Rh(C2H4)(CO)⁻_into_these_in_ωB97M-V_eV": 1.74}, {"ion pair": "e⁻ + Rh(C2H4)(CO) → Rh(CO)⁻ + C2H4⁺ + e⁻", "eV": {"ωB97M-V": 10.6, "PBE0-D3(BJ)": 10.51, "r²SCAN-D4": 10.38, "B2GP-PLYP-D3(BJ)": 10.08, "CCSD(T)": 10.36}, "agreement": "They agree on its sign, and span 0.52 eV (5% of ωB97M-V's).", "of_which_eV": {"zero-point": -0.12, "spin–orbit": 0.05}}]}, {"parts": [{"species": "Rh(C2H4)", "name": "(ethylene)rhodium", "spins": {"Rh(C2H4)": "doublet", "Rh(C2H4)⁺": "triplet", "Rh(C2H4)⁻": "singlet"}, "in_ωB97M-V_eV": {"adiabatic ionisation energy": 7.02, "adiabatic electron affinity": 0.3}}, {"species": "CO", "name": "carbon monoxide", "spins": {"CO": "singlet", "CO⁺": "doublet"}, "in_ωB97M-V_eV": {"adiabatic ionisation energy": 14.21}, "notes": ["No form of CO⁻ was found that holds its electron and lies less than 1 eV above CO, in ωB97X-D3(BJ) and without zero-point energy."]}], "thresholds": [{"bond dissociation energy at 0 K": "Rh(C2H4)(CO) → Rh(C2H4) + CO", "eV": {"ωB97M-V": 1.54, "PBE0-D3(BJ)": 1.87, "r²SCAN-D4": 2.12, "B2GP-PLYP-D3(BJ)": 1.86, "CCSD(T)": 1.7}, "agreement": "They agree on its sign, and span 0.58 eV (38% of ωB97M-V's).", "of_which_eV": {"zero-point": -0.09, "spin–orbit": -0.02}}, {"dissociative ionisation": "e⁻ + Rh(C2H4)(CO) → Rh(C2H4)⁺ + CO + 2 e⁻", "eV": {"ωB97M-V": 8.56, "PBE0-D3(BJ)": 8.97, "r²SCAN-D4": 9.29, "B2GP-PLYP-D3(BJ)": 9.06, "CCSD(T)": 8.89}, "agreement": "They agree on its sign, and span 0.73 eV (9% of ωB97M-V's).", "of_which_eV": {"zero-point": -0.06, "spin–orbit": -0.02}, "dissociation_energy_of_Rh(C2H4)(CO)⁺_into_these_in_ωB97M-V_eV": 1.31}, {"dissociative ionisation": "e⁻ + Rh(C2H4)(CO) → Rh(C2H4) + CO⁺ + 2 e⁻", "eV": {"ωB97M-V": 15.75, "PBE0-D3(BJ)": 15.84, "r²SCAN-D4": 15.96, "B2GP-PLYP-D3(BJ)": 15.89, "CCSD(T)": 15.7}, "agreement": "They agree on its sign, and span 0.26 eV (2% of ωB97M-V's).", "of_which_eV": {"zero-point": -0.08, "spin–orbit": -0.02}, "dissociation_energy_of_Rh(C2H4)(CO)⁺_into_these_in_ωB97M-V_eV": 8.5}, {"dissociative attachment": "e⁻ + Rh(C2H4)(CO) → Rh(C2H4)⁻ + CO", "eV": {"ωB97M-V": 1.24, "PBE0-D3(BJ)": 1.41, "r²SCAN-D4": 1.46, "B2GP-PLYP-D3(BJ)": 1.58, "CCSD(T)": 1.15}, "agreement": "They agree on its sign, and span 0.43 eV (35% of ωB97M-V's).", "of_which_eV": {"zero-point": -0.11, "spin–orbit": 0.01}, "dissociation_energy_of_Rh(C2H4)(CO)⁻_into_these_in_ωB97M-V_eV": 2.61}, {"ion pair": "e⁻ + Rh(C2H4)(CO) → Rh(C2H4)⁻ + CO⁺ + e⁻", "eV": {"ωB97M-V": 15.45, "PBE0-D3(BJ)": 15.38, "r²SCAN-D4": 15.29, "B2GP-PLYP-D3(BJ)": 15.6, "CCSD(T)": 15.15}, "agreement": "They agree on its sign, and span 0.45 eV (3% of ωB97M-V's).", "of_which_eV": {"zero-point": -0.11, "spin–orbit": 0.01}}]}], "notes": ["In ωB97M-V the lowest dissociative ionisation here is e⁻ + Rh(C2H4)(CO) → Rh(C2H4)⁺ + CO + 2 e⁻, at 8.56 eV. It's the lowest in the other methods too.", "In ωB97M-V the lowest dissociative attachment here is e⁻ + Rh(C2H4)(CO) → Rh(CO)⁻ + C2H4, at 0.36 eV. It's the lowest in the other methods too."]}, "structures": [{"species": "Rh(C2H4)(CO)", "spin": "doublet", "⟨S²⟩_in_ωB97M-V": 0.75, "starts_relaxed": {"by the learned potential": 24, "by DFT": 3}, "in_ωB97X-D3(BJ)": {"parts": [{"part": "Rh", "count": 1, "Hirshfeld_charge_e": 0.26, "Hirshfeld_spin": 1.0}, {"part": "C2H4", "count": 1, "distances_Å": {"Rh–C": [2.141, 2.154]}, "Hirshfeld_charge_e": -0.13, "Hirshfeld_spin": 0.0}, {"part": "CO", "count": 1, "distances_Å": {"Rh–C": 1.913}, "Hirshfeld_charge_e": -0.12, "Hirshfeld_spin": 0.0}], "angles_degrees": {"C–Rh–C2H4": [142]}, "zero_point_energy_eV": 1.665, "atoms_Å": "Rh 0.000 0.000 0.000; C 1.839 0.060 -1.096; C 0.893 -0.631 -1.855; H 2.599 -0.474 -0.534; H 2.081 1.094 -1.317; H 0.398 -0.141 -2.689; H 0.918 -1.717 -1.902; C -0.202 0.794 1.728; O -0.201 1.303 2.749"}}, {"species": "Rh(C2H4)(CO)⁺", "spin": "singlet", "spins_relaxed": ["singlet", "triplet"], "electronic_energies_of_other_low_spins_over_this_one_eV": {"triplet": {"ωB97M-V": 0.06, "PBE0-D3(BJ)": 0.24, "r²SCAN-D4": 0.44, "B2GP-PLYP-D3(BJ)": 0.34}}, "starts_relaxed": {"by the learned potential": 44, "by DFT": 4}, "in_ωB97X-D3(BJ)": {"parts": [{"part": "Rh", "count": 1, "Hirshfeld_charge_e": 0.61}, {"part": "C2H4", "count": 1, "distances_Å": {"Rh–C": [2.096, 2.096]}, "Hirshfeld_charge_e": 0.24}, {"part": "CO", "count": 1, "distances_Å": {"Rh–C": 1.82}, "Hirshfeld_charge_e": 0.15}], "angles_degrees": {"C–Rh–C2H4": [90]}, "zero_point_energy_eV": 1.722, "atoms_Å": "Rh 0.000 0.000 0.000; C -0.122 0.912 -1.883; C -1.393 0.901 -1.281; H 0.518 1.790 -1.809; H 0.110 0.247 -2.708; H -1.752 1.771 -0.734; H -2.169 0.228 -1.628; C -0.343 -1.618 -0.759; O -0.566 -2.604 -1.256"}}, {"species": "Rh(C2H4)(CO)⁻", "spin": "singlet", "spins_relaxed": ["singlet", "triplet"], "starts_relaxed": {"by the learned potential": 24, "by DFT": 3}, "in_ωB97X-D3(BJ)": {"parts": [{"part": "Rh", "count": 1, "Hirshfeld_charge_e": -0.09}, {"part": "C2H4", "count": 1, "distances_Å": {"Rh–C": [2.033, 2.137]}, "Hirshfeld_charge_e": -0.49}, {"part": "CO", "count": 1, "distances_Å": {"Rh–C": 1.816}, "Hirshfeld_charge_e": -0.42}], "angles_degrees": {"C–Rh–C2H4": [132]}, "zero_point_energy_eV": 1.636, "atoms_Å": "Rh 0.000 0.000 0.000; C 1.844 0.059 -0.854; C 0.990 -0.606 -1.795; H 2.581 -0.520 -0.295; H 2.176 1.079 -1.058; H 0.675 -0.076 -2.694; H 1.082 -1.684 -1.927; C 0.017 0.784 1.638; O 0.205 1.318 2.664"}}], "notes_on_the_results": {"doubts": ["ωB97M-V is 0.48 eV from CCSD(T) for e⁻ + Rh(C2H4)(CO) → Rh(CO)⁻ + C2H4 (and over 0.35 eV for the vertical electron affinity, the adiabatic electron affinity and 1 more threshold), so the main value is unsure.", "CCSD(T) is unsure, since its triples move it by 0.61 eV for e⁻ + Rh(C2H4)(CO) → Rh(CO)⁺ + C2H4 + 2 e⁻.", "The triplet of Rh(C2H4)(CO)⁺ lies too close to its singlet to be sure of its spin.", "In ωB97M-V, Rh(C2H4)⁻ is a mixture of spins (⟨S²⟩ is 0.53, against 0.00 for a pure singlet), and no energy is corrected for that."]}, "run_times": ["search over shapes, conformers and spins, with the learned potential OrbMol-v2, 3 runs (3 to 9 atoms): 12 to 22 s each on 4 vCPUs (AMD EPYC, Intel Xeon).", "ωB97X-D3(BJ) relaxations of a neutral species, with its vibrations, and its single points in four functionals and with spin–orbit coupling, and its ions at that structure, its Hartree–Fock orbitals and its dipole in small fields, in PySCF, 5 runs (2 to 9 atoms): 21 to 1,767 s each on 4 vCPUs (AMD EPYC).", "CCSD(T) in a quadruple-zeta basis, in PySCF, 6 runs (9 atoms): 234 to 1,369 s each on 16 vCPUs (AMD EPYC, Intel Xeon).", "search over the ions' shapes, conformers and spins, with the learned potential OrbMol-v2, 4 runs (3 to 9 atoms): 18 to 47 s each on 4 vCPUs (AMD EPYC).", "ωB97X-D3(BJ) relaxations of a cation, with its vibrations, and its single points in four functionals and with spin–orbit coupling, in PySCF, 5 runs (2 to 9 atoms): 26 to 1,064 s each on 4 vCPUs (AMD EPYC).", "ωB97X-D3(BJ) relaxations of an anion, with its vibrations, and its single points in four functionals and with spin–orbit coupling, in PySCF, 3 runs (3 to 9 atoms): 273 to 914 s each on 4 vCPUs (AMD EPYC).", "CCSD(T) in a quadruple-zeta basis, in PySCF, 12 runs (3 to 7 atoms): 57 to 689 s each on 8 vCPUs (AMD EPYC, Intel Xeon).", "CCSD(T) in a quadruple-zeta basis, in PySCF, 4 runs (2 to 6 atoms): 7 to 25 s each on 4 vCPUs (AMD EPYC).", "ωB97X-D3(BJ) relaxations of an anion, in PySCF, 2 runs (2 to 6 atoms): 14 to 246 s each on 4 vCPUs (AMD EPYC, Intel Xeon)."]}